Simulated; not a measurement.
{"formula": "SrAgP2O7", "space_group": "P2_1/c", "property": "altermagnetism and spin splitting", "method": {"name": "r²SCAN", "program": "dft", "known_error": "Its classing of a given order agreed with a second analysis for all 137 antiferromagnets in our tests, and r²SCAN overstated the largest splitting by 40% in the one metal that we set against photoemission (Yang et al., arXiv:2405.12575)."}, "notes": ["These values belong to the calculated collinear order, which may well not be the real one, and another order would have others.", "The remaining notes are on the crystal's structure and ground state.", "r²SCAN can choose the wrong magnetic order, or give one to a crystal that really has none."], "caution": "The crystal's structure or ground state is in some doubt; see the notes after the results.", "values": {"is_altermagnet": true, "largest_spin_moment_within_a_sphere_μB": 0.49, "wave_type": "d", "mean_splitting_in_the_top_1_eV_of_filled_states_eV": 0.007, "mean_splitting_in_the_bottom_1_eV_of_empty_states_eV": 0.003, "largest_splitting_in_those_filled_states_eV": 0.054, "is_clearly_below_other_sorts_of_order": false, "best_other_order_less_best_altermagnet_meV_per_magnetic_atom": null}, "structure": {"cell": {"a": 5.534, "b": 8.405, "c": 13.769, "beta": 113.57}, "sites": [["Ag", "4e", 0.1778, 0.1435, 0.3935], ["Sr", "4e", 0.4916, 0.6613, 0.7761], ["P", "4e", 0.0903, 0.5397, 0.3391], ["P", "4e", 0.1778, 0.7008, 0.9851], ["O", "4e", 0.0068, 0.1297, 0.8492], ["O", "4e", 0.1127, 0.1643, 0.5387], ["O", "4e", 0.1642, 0.1288, 0.2297], ["O", "4e", 0.1933, 0.6147, 0.4559], ["O", "4e", 0.265, 0.6084, 0.9079], ["O", "4e", 0.3065, 0.5558, 0.2992], ["O", "4e", 0.3615, 0.6832, 0.0993]], "relaxed_in": "r²SCAN", "starting_structure": "a guess, made by putting other elements into another crystal's structure, and relaxing or resizing it with learned potentials"}, "ground_state": {"method": "r²SCAN", "program": "dft", "energy_above_hull_meV_per_atom": 0, "magnetic_order": "antiferromagnetic"}, "notes_on_the_results": {"notes": ["In the calculated order, spins are parallel out to 5.53 Å, and opposed in all of the Ag–Ag pairs at 5.56 Å and in none at 6.99 Å. The real crystal's pattern can be another.", "It is an altermagnet, of d-wave type. No translation or inversion takes one spin's atoms to the other's, but a twofold screw rotation does. So the two spins' bands are split, with a sign that changes across two surfaces through Γ. Of the orders that were searched, the best that isn't an altermagnet came out no higher than it. That compares the best order of each sort on the structure and k-points of the search's rougher runs, and so leaves out what each gains by relaxing. An order that alternates from cell to cell is no altermagnet. For each of the 7 distinct ways to double the cell, the one that is most like this order was also run, with no atom moved from this order's own relaxed structure. The lowest of those, which alternates across the (001) planes, lies 1.5 meV per Ag higher.", "The splittings leave out spin–orbit coupling, and are between each band and the same band of the other spin at its k-point. A mean splitting is over a mesh of 251 k-points that is skewed to keep off the planes where symmetry allows no splitting. The largest splitting found in the top 1 eV of the filled states is 0.054 eV, between −0.93 and −0.87 eV from the valence top, at a point near k = (0.14, 0.2, −0.14). Bands are paired in order of energy, which understates a splitting where they cross. Here k is in the reciprocal axes of the conventional cell.", "The remaining notes are on the crystal's structure and ground state.", "Without a U, the gap in r²SCAN of a compound with moments on an open d shell can be several times too narrow."]}, "run_times": {"this_property": ["r²SCAN single point with band energies (44 atoms, 72 k-points, bands at 125 k-points, spin-polarised): 2.2 min on 16 vCPUs (AMD EPYC).", "r²SCAN single point, 8 runs (spin-polarised): from 36 s (44 atoms, 48 k-points) to 2.1 min (88 atoms, 24 k-points) on 16 vCPUs (AMD EPYC), summing to 11 min.", "Together these used 3.4 vCPU-hours."]}}